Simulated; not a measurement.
{"formula": "MgCo2O4", "space_group": "Fd-3m", "property": "phonon-limited carrier mobility", "of": {"carriers": "holes"}, "method": {"name": "An attempt at the iterated Boltzmann equation with all phonons and electron–phonon matrix elements in PBEsol at the structure given, dipoles and quadrupoles included, on bands that our own script fitted to HSE06's, with spin–orbit coupling in the bands but not in the permittivities", "program": "ABINIT 10.8.3, and our DFT code for HSE06's bands"}, "notes": ["The remaining notes are on the crystal's structure and ground state.", "In a compound of low-spin Fe, Co or Ni without moments, the gap in r²SCAN+U can be too wide as well as too narrow."], "caution": "Some of these results are doubtful; see the notes after them.", "values": {"drift_mobility_300K_cm2_per_V_s": null}, "structure": {"origin_choice": 2, "cell": {"a": 8.089}, "sites": [["Mg", "8a", 0.125, 0.125, 0.125], ["Co", "16d", 0.5, 0.5, 0.5], ["O", "32e", 0.2637, 0.2637, 0.2637]], "relaxed_in": "r²SCAN+U (U = 2.3 eV on Co)", "starting_structure": "a calculated one from the Materials Project"}, "ground_state": {"method": "r²SCAN+U", "program": "our DFT code", "energy_above_hull_meV_per_atom": 0, "magnetic_order": "none"}, "notes_on_the_results": {"notes": ["No value is given, since our fit of PBEsol's bands to HSE06's misses some of HSE06's levels near the edge by too much.", "The run's numbers follow all the same, and may be far off. Its mobility at 300 K came out at 4.5 cm²/(V s).", "The holes lie in three valleys at X. The band nearest the gap holds 86% of the holes, and the next bands hold the rest.", "Averaged over the holes at 300 K, their conductivity mass is 6.27 mₑ and their density-of-states mass, for all the valleys together, 25.13 mₑ. The mobility and that conductivity mass imply that they lose their momentum every 16 fs.", "With PBEsol's gap widened by 3.52 eV, and without spin–orbit coupling, the electronic permittivity is 5.3 and the static one 8.4. The difference between their inverses, 0.07, and the polar phonons' energy set how strongly those of long wavelength scatter. The highest phonon has 86 meV. At shorter wavelengths the scattering keeps more of PBEsol's own screening.", "With a third as many wavevectors for the carriers, the mobility is 18% higher, so a finer mesh would probably lower it further.", "The holes are so heavy that they may be trapped as polarons and hop. Their mobility would then be far lower than the one calculated."], "on_the_method": {"known_error": "It leaves out defects, dopants, polarons and two-phonon scattering, and our tests, in which ten mobilities came out 0.7 to 3.2 times those measured, had no run that failed a check, as this one did."}}, "run_times": {"this_property": ["ABINIT, PBEsol search for band valleys with its ground state (14 atoms, bands with spin–orbit coupling): 84 min on 32 vCPUs (Intel Xeon).", "ABINIT, PBEsol DFPT electron–phonon coupling with its ground state and iterative Boltzmann mobilities (14 atoms, 3×3×3 q-mesh, k-meshes up to 12×12×12 near the band edge, bands with spin–orbit coupling): 10 h on 60 vCPUs (AMD EPYC)."]}}